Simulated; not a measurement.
{"formula": "AlGe", "space_group": "Cm", "property": "Bader charges", "method": {"name": "r²SCAN, with Bader's analysis of the density", "program": "our DFT code", "known_error": "In our tests on over 100 crystals, our DFT code's and VASP's mean charges of an element differed by 0.01 e in the median, and by about 0.3 e at most, in perchlorates, where our DFT code's match a calculation with all the electrons."}, "notes": ["Sites are numbered by element in the order of the structure's list, and are given only where an element's atoms differ by 0.05 e or more.", "A Bader charge is not an oxidation state: in a salt it's usually smaller, and in an alloy it also counts how the atoms share the space.", "Our own script averages the atoms' charges, and gives any maximum of the density on a bond between two like atoms of a non-metal or metalloid to those atoms.", "Electrons between the atoms, as in an electride, count as an atom's unless the density has a maximum there."], "values": {"mean_charges_e": {"Al": 1.72, "Ge": -1.72}, "charges_of_unlike_sites_e": {"Ge1": -1.64, "Ge2": -1.8}, "mean_basin_volumes_Å3": {"Al": 9.4, "Ge": 32.2}}, "structure": {"cell": {"a": 7.966, "b": 2.996, "c": 7.961, "beta": 118.74}, "sites": [["Al", "2a", 0, 0, 0], ["Al", "2a", 0.0398, 0, 0.4798], ["Ge", "2a", 0.1961, 0, 0.8349], ["Ge", "2a", 0.6822, 0, 0.314]], "relaxed_in": "r²SCAN", "starting_structure": "a calculated one from the Alexandria database"}, "ground_state": {"method": "r²SCAN", "program": "our DFT code", "energy_above_hull_meV_per_atom": 92, "magnetic_order": "none"}, "run_times": {"this_property": ["Our DFT code, r²SCAN single point with Bader charges (4 atoms, 2,688 k-points): 14 s on 16 vCPUs (AMD EPYC)."]}}